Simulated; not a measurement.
{"formula": "NaCu2H3S2O10", "space_group": "C2/m", "property": "a calculation that gave no result", "of": {"calculation": "magnetocrystalline anisotropy", "settings": {"functional": "r2SCAN", "self-consistent": false}}, "method": {"name": "magnetocrystalline anisotropy, for the crystal as relaxed in r²SCAN+U (U = 3 eV on Cu)", "program": "dft"}, "notes": ["The remaining notes are on the crystal's structure and ground state.", "In our tests on ten oxides and oxychlorides of divalent Cu, the gap in r²SCAN with a U missed measured ones by 0.4 eV on average, and was from 1.0 too narrow to 0.4 too wide.", "r²SCAN+U can choose the wrong magnetic order, or give one to a crystal that really has none."], "caution": "The crystal's structure or ground state is in some doubt; see the notes after the results.", "structure": {"cell": {"a": 8.792, "b": 6.161, "c": 7.52, "beta": 119.1}, "sites": [["Na", "2a", 0, 0, 0], ["Cu", "4f", 0.25, 0.25, 0.5], ["H", "2c", 0, 0, 0.5], ["H", "4i", 0.2065, 0, 0.7234], ["S", "4i", 0.4095, 0, 0.1969], ["O", "4i", 0.1556, 0, 0.5741], ["O", "4i", 0.2858, 0, 0.9803], ["O", "4i", 0.3123, 0, 0.3121], ["O", "8j", 0.0217, 0.3016, 0.2503]], "relaxed_in": "r²SCAN+U (U = 3 eV on Cu)", "starting_structure": "a calculated one from the Materials Project"}, "ground_state": {"method": "r²SCAN+U", "program": "dft", "energy_above_hull_meV_per_atom": 0, "magnetic_order": "antiferromagnetic", "kind_of_order_is_decided_in_this_method": false}, "notes_on_the_results": {"notes": ["The anisotropy is not settled, since second variation couldn't be solved, and self-consistent runs alone aren't made for an order of so low a symmetry. The finest k-mesh has 60 points, with a smearing of 0.05 eV.", "The remaining notes are on the crystal's structure and ground state.", "The magnetic order is undecided, since the lowest states are too close to rank with confidence.", "The gap depends on the order: in r²SCAN+U and on the same k-points, another state, with a net moment of 2.0 μB per formula unit, has a gap that is 0.26 eV narrower."]}, "run_times": {"this_calculation": ["r²SCAN single point with force-theorem magnetic anisotropy, stopped by an error (18 atoms, 60 k-points, spin-polarised): 41 s on 16 vCPUs (Intel Xeon).", "r²SCAN single point (18 atoms, 60 k-points, spin-polarised): 20 s on 16 vCPUs (Intel Xeon).", "pymatgen, Ewald sums of magnetic dipoles: 1 s on 4 vCPUs (AMD EPYC).", "Together these used 16 vCPU-minutes."]}}